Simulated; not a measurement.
{"property": "how strain changes a hop's barrier", "host": "zinc-blende CdTe", "formula": "CdTe", "defect": "an interstitial P", "symbol": "P_i", "method": "Plane-wave PAW DFT, in a supercell of 256 sites with one k-point away from Γ, Gaussian smearing of 0.01 eV and no symmetry, at 0 K and without vibrations, dispersion or spin–orbit coupling. The starts are the lowest form and the highest saddle of the lowest path for long-range travel that a search with elastic bands had found in r²SCAN, without strain and with an older build. r²SCAN relaxed the atoms to 0.005 eV/Å without strain, and to 0.01 at each strain of the series. The saddle, to twice those forces, came from a minimum-mode search that tested its curvature and order once but not its ends, and was mostly followed by relaxations across that mode and our own Newton steps along it. HSE06, PBEsol and DD-r²SCAN each moved the atoms again, without strain. Each method has its own lattice and elastic constants, and its cutoff's middle is 450 eV in r²SCAN, 390 eV in HSE06, 390 eV in PBEsol and 450 eV in DD-r²SCAN. DD-r²SCAN is a dielectric-dependent global hybrid on r²SCAN, whose 13.3% of exact exchange is the inverse of r²SCAN's optical permittivity. Each relaxed cell was searched for lower electronic states, with an open shell's net spin held. A strained one starts from the unstrained structure and magnetic order, so another form may come lower under strain. Dipoles come from the stress less the perfect supercell's, averaged over the defect's own symmetry. Charged formation energies have Kumagai and Oba's correction, with r²SCAN's static permittivity and its slope in the strain. Their dipoles take the band edge's own slope, in place of the program's estimated offset. A barrier is a plain difference of energies.", "known_error": "This kind missed its check against measurements. The main methods missed five measured migration volumes, all small, by 93% of their mean size on average. Only one was in a host with a gap, germanium, where r²SCAN has the right sign but over twice the size. No saddle's anisotropy was checked. A migration volume can depend on the supercell's size, mostly in oxides and Ge. In r²SCAN a larger supercell changed 13 of 77 migration volumes by over 10% and 0.5 Å³, with a median of 19% among those. Ten of them were among the 32 in oxides, and two among the five in Ge.", "definitions": "Strain and stress are positive in tension. The conventional cell's a lies along x and its b in the plane of x and y, and tensors are listed as xx, yy, zz, yz, xz and xy. The elastic dipole is minus the formation energy's slope in the strain, with the atoms' chemical potentials fixed. The relaxation volume is that energy's slope in the pressure, where 1 Å³ is 6.24 meV/GPa. It's the crystal's change of volume at a fixed number of sites. An atom's listed neighbours are only its nearest, and may leave out bonds that are over about a tenth longer. A charged defect's values depend on where its electrons go, and have the Fermi level tied to the valence band's top unless they name the conduction band. Where a strain splits either edge, dipoles and slopes take its mean. The barrier is the saddle's energy over the lowest form's, which needn't lie beside it, and leaves out the defect's formation. The migration dipole is the saddle's less the mean over the lowest form's orientations, and a positive migration volume means that pressure raises the barrier. Under biaxial strain the crystal is a film on the named plane with a free face, and under uniaxial stress a bar along the named direction with free sides, both by linear elasticity. Slopes are for the printed orientation under each equivalent plane or direction. The series takes at each sign the one that lowers the energy most, as if the defect could turn, and does so for the form and the saddle separately, so it gives the easiest copy of this hop, which needn't be enough for long-range travel. The barrier's slopes hold only while a strain splits the lowest form's orientations by less than kT.", "notes": ["Another saddle on the path lay within 0.15 eV of this one, and could become the highest under strain.", "This charge needn't be the stable one at a given Fermi level.", "PBEsol has no value for the saddle, since an atom moved 0.36 Å from r²SCAN's structure.", "In r²SCAN the search for lower electronic states lowered the saddle by 0.11 eV, and the values are for that lower state."], "host_crystal": {"space_group": "F-43m", "a_b_c_Å": {"r²SCAN": [6.557, 6.557, 6.557], "HSE06": [6.564, 6.564, 6.564], "PBEsol": [6.489, 6.489, 6.489], "DD-r²SCAN": [6.542, 6.542, 6.542]}, "volume_per_atom_Å3": {"r²SCAN": 35.25, "HSE06": 35.35, "PBEsol": 34.16, "DD-r²SCAN": 34.99}, "bulk_modulus_GPa": {"r²SCAN": 40, "HSE06": 40, "PBEsol": 41, "DD-r²SCAN": 42}, "elastic_constants_in_r²SCAN_GPa": {"C11": 52, "C12": 35, "C44": 20}, "band_gap_eV": {"r²SCAN": 1.17, "HSE06": 1.5, "PBEsol": 0.65, "DD-r²SCAN": 1.83}, "gap_under_pressure_meV_per_GPa": {"r²SCAN": 79.7, "HSE06": 86.0, "PBEsol": 70.5, "DD-r²SCAN": 83.7}}, "lowest_form": {"charge": 1, "net_spin_μB": 0, "structure_in_r²SCAN": {"point_group_within_0.04_Å": "m", "in_words": "One P lies between the sites, with 1 Cd at 2.49 Å and 2 Te at 2.56 Å. One Cd has 1 P at 2.49 Å and 2 Te at 2.71 to 2.77 Å, and lies 1.05 Å from a site of Cd, which in the perfect crystal has 4 neighbours at a mean 2.84 Å. The host's other largest moves are Te by 0.62 Å, Te by 0.34 Å, Te by 0.34 Å and Cd by 0.32 Å.", "nearest_atoms_Å": ["Cd 1.16 -0.32 0.32", "P -1.16 0.32 -0.32", "Te -1.84 -2.00 -1.15", "Te -1.85 1.15 2.00", "Te 2.00 -2.15 2.15", "Te 2.29 1.47 -1.47", "Cd 3.67 -0.45 -3.05"]}, "Bader_charges_and_volumes_in_r²SCAN": "P -0.32 e and 26.7 Å³; Cd +0.58 e and 27.2 Å³; the perfect host's Cd +0.62 e and 24.9 Å³; the perfect host's Te -0.62 e and 45.6 Å³", "elastic_dipole_eV": {"r²SCAN": [11.0, 5.2, 5.2, -2.1, -0.4, 0.4], "HSE06": [11.3, 5.2, 5.2, -2.2, -0.4, 0.4], "PBEsol": [10.5, 4.9, 4.9, -1.7, -0.3, 0.3], "DD-r²SCAN": [11.4, 5.3, 5.3, -2.2, -0.5, 0.5]}, "relaxation_volume_Å3": {"r²SCAN": 28.3, "HSE06": 29.3, "PBEsol": 26.2, "DD-r²SCAN": 28.1}, "relaxation_volume_with_the_Fermi_level_at_the_conduction_band_Å3": {"r²SCAN": 41.0, "HSE06": 43.1, "PBEsol": 37.5, "DD-r²SCAN": 41.5}}, "saddle": {"charge": 1, "net_spin_μB": 2, "structure_in_r²SCAN": {"point_group_within_0.04_Å": "m", "in_words": "One P lies between the sites, with 1 Te at 2.39 Å and 1 Cd at 2.65 Å. One Te has 1 P at 2.39 Å and 3 Cd at 2.98 to 3.04 Å, and lies 0.99 Å from a site of Te, which in the perfect crystal has 4 neighbours at a mean 2.84 Å. The host's other largest moves are Cd by 0.56 Å and Cd by 0.48 Å. The largest moments, in μB, are 0.99 on P, 0.38 on Te and 0.10 on Cd.", "nearest_atoms_Å": ["Te 0.07 -0.84 -0.84", "P -0.07 0.84 0.84", "Cd 2.26 1.75 1.75", "Cd 2.41 -2.15 -2.15", "Cd -1.42 1.54 -2.01", "Cd -1.42 -2.01 1.54"]}, "Bader_charges_and_volumes_in_r²SCAN": "P -0.37 e and 29.5 Å³; Te -0.18 e and 40.7 Å³", "elastic_dipole_eV": {"r²SCAN": [7.8, 7.7, 7.7, 2.1, 0.4, 0.4], "HSE06": [7.8, 7.9, 7.9, 1.9, 0.9, 0.9], "DD-r²SCAN": [8.2, 8.3, 8.3, 2.2, 0.9, 0.9]}, "relaxation_volume_Å3": {"r²SCAN": 30.7, "HSE06": 31.9, "DD-r²SCAN": 31.8}, "relaxation_volume_with_the_Fermi_level_at_the_conduction_band_Å3": {"r²SCAN": 43.5, "HSE06": 45.7, "DD-r²SCAN": 45.3}}, "hop": {"largest_moves_between_its_ends": "P by (-1.0, -0.3, -1.9) Å, Te by (0.7, -1.8, -0.5) Å and Cd by (-0.3, 0.1, -1.4) Å", "barrier_eV": {"r²SCAN": 0.46, "HSE06": 0.54, "DD-r²SCAN": 0.46}, "migration_dipole_eV": {"r²SCAN": [0.7, 0.6, 0.6, 2.1, 0.4, 0.4], "HSE06": [0.6, 0.7, 0.7, 1.9, 0.9, 0.9], "DD-r²SCAN": [0.9, 1.0, 1.0, 2.2, 0.9, 0.9]}, "migration_volume_Å3": {"r²SCAN": 2.5, "HSE06": 2.6, "DD-r²SCAN": 3.8}, "slopes_of_the_barrier": {"meV_per_%_of_biaxial_strain": {"(0 0 1), (0 1 0)": {"r²SCAN": -4, "HSE06": -4, "DD-r²SCAN": -6}, "(1 0 0)": {"r²SCAN": -3, "HSE06": -5, "DD-r²SCAN": -8}}, "meV_per_%_of_strain_under_uniaxial_stress": {"[1 1 0], [1 0 1]": {"r²SCAN": -7, "HSE06": -11, "DD-r²SCAN": -11}, "[1 -1 0], [1 0 -1]": {"r²SCAN": 2, "HSE06": 7, "DD-r²SCAN": 6}, "[0 1 1]": {"r²SCAN": -22, "HSE06": -22, "DD-r²SCAN": -26}, "[0 1 -1]": {"r²SCAN": 19, "HSE06": 17, "DD-r²SCAN": 18}}}, "classical_rates_with_an_assumed_prefactor_of_1e13_per_s": {"at_400_°C": {"log10_of_hops_per_s": {"r²SCAN": 9.6, "HSE06": 9.0, "DD-r²SCAN": 9.6}, "factor_at_1_GPa_of_pressure": {"r²SCAN": 0.77, "HSE06": 0.76, "DD-r²SCAN": 0.67}, "range_of_the_methods_in_decades": 0.6}}}, "agreement_of_the_methods": "Each of the defect's volumes and slopes has 3 to 4 methods. Of the 8 that aren't close to zero, they agree on every sign, and their range is a median 12% of the largest size.", "series_in_r²SCAN": {"hydrostatic_pressure": {"volume_change_%": [-1.5, 0.0, 1.5], "pressure_GPa": [0.63, 0.0, -0.58], "lowest_form": {"mean_distance_from_P_to_its_1_nearest_Cd_Å": [2.491, 2.493, 2.496]}, "saddle": {"mean_distance_from_P_to_its_1_nearest_Te_Å": [2.394, 2.393, 2.391]}, "barrier_eV": [0.466, 0.456, 0.448]}, "biaxial_strain_on_(0 0 1)_unless_another_is_named": {"strain_%": [-2.0, -1.0, 0.0, 1.0, 2.0], "stress_GPa": [-0.84, -0.41, 0.0, 0.38, 0.74], "volume_change_per_unit_strain": 0.65, "lowest_form": {"plane": ["(1 0 0)", "(1 0 0)", null, "(0 0 1)", "(0 0 1)"], "mean_distance_from_P_to_its_1_nearest_Cd_Å": [2.497, 2.495, 2.493, 2.495, 2.497]}, "saddle": {"plane": ["(1 0 0)", "(1 0 0)", null, "(0 0 1)", "(0 0 1)"], "mean_distance_from_P_to_its_1_nearest_Te_Å": [2.387, 2.393, 2.393, 2.393, 2.392]}, "barrier_eV": [0.642, 0.55, 0.456, 0.496, 0.534]}, "uniaxial_stress_along_[1 1 0]_unless_another_is_named": {"strain_%": [-1.0, 0.0, 1.0], "stress_GPa": [-0.4, 0.0, 0.39], "volume_change_per_unit_strain": 0.33, "lowest_form": {"direction": ["[0 1 1]", null, "[1 1 0]"], "mean_distance_from_P_to_its_1_nearest_Cd_Å": [2.494, 2.493, 2.495]}, "saddle": {"direction": ["[0 1 -1]", null, "[0 1 1]"], "mean_distance_from_P_to_its_1_nearest_Te_Å": [2.392, 2.393, 2.392]}, "barrier_eV": [0.504, 0.456, 0.463]}}, "run_times": ["r²SCAN relaxation and search for lower states of the perfect supercell, in the DFT code (256 atoms): 874 s on 32 vCPUs (Intel Xeon).", "r²SCAN relaxation and search for lower states, in the DFT code (257 atoms): 1,095 s on 32 vCPUs (AMD EPYC 9755).", "r²SCAN relaxations and searches for lower states under strain of the perfect supercell, in the DFT code, 6 runs (256 atoms): 649 to 2,309 s each on 32 vCPUs (AMD EPYC, AMD EPYC 9755, Intel Xeon 6975P-C).", "r²SCAN relaxations and searches for lower states under strain, in the DFT code (257 atoms): 6,139 s on 32 vCPUs (Intel Xeon 6975P-C).", "r²SCAN saddle search and search for lower states, in the DFT code (257 atoms): 17,764 s on 32 vCPUs (Intel Xeon 6975P-C).", "r²SCAN saddle searches and searches for lower states under strain, in the DFT code (257 atoms): 13,565 s on 32 vCPUs (Intel Xeon 6975P-C).", "HSE06 relaxation and search for lower states of the perfect supercell, in the DFT code (256 atoms): 171 s on one H100.", "HSE06 relaxation and search for lower states, in the DFT code (257 atoms): 189 s on one H100.", "HSE06 saddle search and search for lower states, in the DFT code (257 atoms): 186 s on one H100.", "PBEsol relaxation and search for lower states of the perfect supercell, in the DFT code (256 atoms): 576 s on 32 vCPUs (AMD EPYC 9755).", "PBEsol relaxation and search for lower states, in the DFT code (257 atoms): 764 s on 32 vCPUs (AMD EPYC 9755).", "PBEsol saddle search and search for lower states, in the DFT code (257 atoms): 4,565 s on 32 vCPUs (Intel Xeon 6975P-C).", "DD-r²SCAN relaxation and search for lower states of the perfect supercell, in the DFT code (256 atoms): 246 s on one H100.", "DD-r²SCAN relaxation and search for lower states, in the DFT code (257 atoms): 284 s on one H100.", "DD-r²SCAN saddle search and search for lower states, in the DFT code (257 atoms): 306 s on one H100."]}